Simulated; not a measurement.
{"formula": "ScRuGe2", "space_group": "Pbam", "property": "Bader charges", "method": {"name": "r²SCAN, with Bader's analysis of the density", "program": "our DFT code", "known_error": "In our tests on over 100 crystals, our DFT code's and VASP's mean charges of an element differed by 0.01 e in the median, and by about 0.3 e at most, in perchlorates, where our DFT code's match a calculation with all the electrons."}, "notes": ["Sites are numbered by element in the order of the structure's list, and are given only where an element's atoms differ by 0.05 e or more.", "A Bader charge is not an oxidation state: in a salt it's usually smaller, and in an alloy it also counts how the atoms share the space.", "Our own script averages the atoms' charges, and gives any maximum of the density on a bond between two like atoms of a non-metal or metalloid to those atoms.", "Electrons between the atoms, as in an electride, count as an atom's unless the density has a maximum there."], "values": {"mean_charges_e": {"Sc": 1.55, "Ru": -0.68, "Ge": -0.44}, "charges_of_unlike_sites_e": {"Ru1": -0.62, "Ru2": -0.71, "Ge1": -0.78, "Ge2": -0.78, "Ge3": -0.31, "Ge4": -0.17, "Ge5": -0.29}, "mean_basin_volumes_Å3": {"Sc": 10.9, "Ru": 18.0, "Ge": 18.2}}, "structure": {"cell": {"a": 9.319, "b": 10.372, "c": 8.102}, "sites": [["Sc", "4g", 0.1642, 0.1782, 0], ["Sc", "8i", 0.1779, 0.4496, 0.2443], ["Ru", "4e", 0, 0, 0.2466], ["Ru", "8i", 0.0862, 0.7368, 0.25], ["Ge", "4g", 0.0355, 0.6157, 0], ["Ge", "4g", 0.1328, 0.8963, 0], ["Ge", "4h", 0.0296, 0.6173, 0.5], ["Ge", "4h", 0.1264, 0.8998, 0.5], ["Ge", "8i", 0.1621, 0.1792, 0.3449]], "relaxed_in": "r²SCAN", "starting_structure": "a calculated one from the Materials Project"}, "ground_state": {"method": "r²SCAN", "program": "our DFT code", "energy_above_hull_meV_per_atom": 0, "magnetic_order": "none"}, "run_times": {"this_property": ["Our DFT code, r²SCAN single point with Bader charges (48 atoms, 120 k-points): 2.0 min on 16 vCPUs (AMD EPYC)."]}}